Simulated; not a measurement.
{"formula": "TiWP", "space_group": "P-62m", "property": "plasma frequency and Fermi velocity", "method": {"name": "r²SCAN", "program": "The DFT code and BoltzTraP2 26.3.1", "known_error": "In our tests on 28 metals, its plasma frequencies missed the measured ones by 13% in the median and were mostly too high, most of all in the magnets Fe and FeSn, at 1.7 and 2.6 times the measured."}, "notes": ["BoltzTraP2 interpolated the bands from 2100 irreducible k-points. The sums over the Fermi surface are at 300 K, without spin–orbit coupling. The plasma frequency is Drude's, unscreened. All electrons are taken to have one mean free path λ, which isn't calculated. Correlations that make electrons heavier are left out."], "structure": {"cell": {"a": 6.728, "c": 3.279}, "sites": [["Ti", "3f", 0.4027, 0, 0], ["W", "3g", 0.7411, 0, 0.5], ["P", "1a", 0, 0, 0], ["P", "2d", "1/3", "2/3", 0.5]], "relaxed_in": "r²SCAN", "starting_structure": "a calculated one from the Alexandria database"}, "values": {"plasma_frequency_eV": 2.52, "rms_fermi_velocity_1e5_m_per_s": 3.39, "resistivity_times_mean_free_path_1e-16_ohm_m2": 28.6, "lowest_plasma_frequency_eV": 2.11, "highest_plasma_frequency_eV": 3.17, "resistivity_times_mean_free_path_along_best_axis_1e-16_ohm_m2": 18.5, "resistivity_times_mean_free_path_along_worst_axis_1e-16_ohm_m2": 39.3}, "ground_state": {"method": "r²SCAN", "program": "dft", "energy_above_hull_meV_per_atom": 55, "magnetic_order": "none"}, "notes_on_the_results": {"notes": ["The plasma frequency is 2.11 eV in the ab plane and 3.17 along c, with a root mean square of 2.52. On their own k-mesh, these sums have 0.30 states per eV and atom at the Fermi level.", "The resistivity times λ is 39.3 × 10⁻¹⁶ Ω m² in the ab plane and 18.5 along c, with a harmonic mean of 28.6."]}, "run_times": {"this_property": ["r²SCAN single point with band energies, 2 runs (9 atoms, 432 k-points): 17 s (bands at 64 k-points) and 25 s (bands at 154 k-points) on 4 vCPUs (AMD EPYC).", "r²SCAN single point with band energies, 8 runs (9 atoms, 432 k-points): from 12 s (bands at 360 k-points) to 23 s (bands at 1,050 k-points) on 16 vCPUs (AMD EPYC), summing to 2.2 min.", "BoltzTraP2, band interpolation and Boltzmann transport, 5 runs (9 atoms, 6 bands): from 3 s (64 irreducible k-points) to 46 s (2,100 irreducible k-points) on 4 vCPUs (AMD EPYC), summing to 65 s.", "Together these used 42 vCPU-minutes."]}}